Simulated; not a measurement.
{"formula": "Zr3Co7Cu2", "space_group": "R-3m", "property": "orbital make-up of the electronic states", "method": {"name": "r²SCAN, with Löwdin's projections of the states", "program": "our DFT code", "known_error": "In our tests on 61 crystals, our DFT code and VASP agreed within 0.05 eV on a centre and 1 point on a share nine times in ten, but another choice of orbitals often changes a share by 10 to 60% of itself, and typically moves a centre by 0.1 eV, or by 0.3 for an early metal's d and 0.7 for a metal's p."}, "notes": ["Our DFT code projects the states on free atoms' orbitals, made orthogonal by Löwdin's method, and our own script averages over energy, so counts and shares are approximate.", "A shell's centre is the mean energy of the middle 80% of its filled states, over all its element's atoms, and its marks are the means around their 10% and 90% points. Its count includes its share of the bonds, so a formally empty shell has one too.", "Energies are from the Fermi level, and states are counted down to −12 eV, or −17 for Zr 4d. A shell may have gaps between its marks, so its centre is a mean and needn't be a level. Weight in a distant band can pull a mark far out, and the centre too.", "Densities of states are of both spins, and are converged to about 5%, except beside narrow peaks and in dips. Those at the Fermi level are averaged over about 0.1 eV, so beside a steep edge they take in its tail.", "The rest of the states lies in shells that aren't named, such as most elements' outer s, or in no orbital, as between the atoms. Most metals' empty p shells aren't projected on, so their neighbours' counts and shares take in part of that weight.", "The remaining notes are on the crystal's structure and ground state.", "r²SCAN puts the magnetic metals Cr, Fe and Co too low in energy beside many of their compounds, so one that has been made can seem unstable, most of all where that element is among its competing phases.", "r²SCAN can give a metal moments that are too large, or that the real one lacks, and can choose the wrong order."], "structure": {"cell": {"a": 4.771, "c": 24.684}, "sites": [["Zr", "3a", 0, 0, 0], ["Zr", "6c", 0, 0, 0.1381], ["Co", "3b", 0, 0, 0.5], ["Co", "18h", 0.1659, 0.8341, 0.2506], ["Cu", "6c", 0, 0, 0.3336]], "relaxed_in": "r²SCAN", "starting_structure": "a calculated one from the Alexandria database"}, "values": {"filled_shells": {"Zr 4d": {"electrons_per_atom": 3.2, "centre_eV": -2.55, "lower_mark_eV": -4.9, "upper_mark_eV": -0.6}, "Co 3d": {"electrons_per_atom": 7.8, "centre_eV": -2.46, "lower_mark_eV": -4.3, "upper_mark_eV": -0.8}, "Cu 3d": {"electrons_per_atom": 9.7, "centre_eV": -3.68, "lower_mark_eV": -4.7, "upper_mark_eV": -2.2}}, "states_at_the_fermi_level_per_eV_per_atom": 0.59, "mean_states_per_eV_per_atom_in_ranges_from_the_fermi_level": {"−1.5 to 0 eV": 1.02, "−0.3 to 0 eV": 0.63, "0 to 0.3 eV": 0.65, "0 to 1.5 eV": 0.99}, "shares_at_the_fermi_level_percent": {"Co 3d": 55, "Zr 4d": 26, "Cu 3d": 2, "the rest": 17}, "states_at_the_fermi_level_per_eV_per_atom_of_its_element": {"Zr 4d": 0.62, "Co 3d": 0.55, "Cu 3d": 0.082}}, "ground_state": {"method": "r²SCAN", "program": "our DFT code", "energy_above_hull_meV_per_atom": 60, "magnetic_order": "ferrimagnetic"}, "notes_on_the_results": {"notes": ["Within 1.5 eV of the Fermi level the density of states, per eV and atom and averaged over about 0.1 eV, is highest (1.35) at −1.05 eV. Within 1.5 eV of the Fermi level it is lowest (0.58) at +0.05 eV."]}, "run_times": {"this_property": ["Our DFT code, r²SCAN single point with density of states (12 atoms, 9×9×9 k-mesh, 16×16×16 k-mesh for the density of states, spin-polarised): 61 s on 16 vCPUs (AMD EPYC)."]}}